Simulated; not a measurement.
{"material": "amorphous SiO₂/largely crystalline HfO₂ with an oxide layer of 50% Al and 50% Ca", "family": "dipole layers between amorphous silica and largely crystalline hafnia", "design": {"dopant": "Ca", "codopant": "Al", "share": 50}, "added_cations_1e14_per_cm2": {"Al": 3.63, "Ca": 3.63}, "method": "Learned potentials made this structure. NEP89 quenched the two films, and PET-MAD relaxed them, and then, with every mass set to 25 u, melted the middle of the stack at 5000 K, held it at 3200 K for 4.5 ps, cooled it to 1400 K in 9 ps and then to 100 K, and relaxed it. r²SCAN in our DFT code at 500 eV (PAW, Γ point, dipole correction) then relaxed it for up to 12 steps, towards 0.12 eV/Å. Atoms tagged 0 stayed where the potentials put them, and those tagged 2 moved as one body. The undoped stacks' and crystalline oxides' values were calculated beforehand in our DFT code, with the same PAW files. A threshold shift is the vacuum step of a blank, which is the same stack with a layer of HfO₂, less this stack's.", "check_against_measurements": {"summary": "This method missed its check against measured shifts twice. At first, against the stack with no layer, only three of La, Al, Y, Mg and Sc had the right sign, where four were asked. The blank was brought in after that, and Ti, Ta, Sr and three lanthanides were tried, the last with Y standing in for them in the melt. Differences between layers were then 0.32 V off (root mean square), where 0.25 was allowed and predicting no change gives 0.44. Against the blank, ten of the 11 shifts were too negative, and two of the three measured as positive weren't reproduced. The most negative shift was about twice the largest reported for it, and for the four new elements with negative measured shifts, differences were no better than predicting none. So the check supports a large change's direction, and not its size. Most measured doses are unknown, and two values are inferred from abstracts. The other elements, and the gap, thickness and energy, are unchecked.", "properties": {"threshold shift": {"bar": "missed, with differences between layers 0.32 V off, where 0.25 was allowed and predicting no change gives 0.44, and two of three measured positive shifts not reproduced", "least_change_taken_as_resolved": "0.75 V"}}}, "limits": "There is no silicon channel, gate metal or fixed charge, and the layer was put at the interface by hand. The potentials have no explicit long-range electrostatics. PET-MAD's energies favour large dipoles more than r²SCAN's do, so it probably exaggerates differences between layers. The slab's free faces can set its gap. The melt's height is fixed by an assumed volume for each oxide, which the added thickness mostly repeats.", "zero_of_the_shifts": "The blank only adds HfO₂ to HfO₂, which should shift nothing, yet its vacuum step lies 0.26 ± 0.05 V from that of the stack with no layer, for an unknown cause. So the zero of these shifts is unsure by about that much, and those from the blank were mostly more negative than the measured ones.", "cells": 128, "threshold_shift_V": {"mean": -0.407, "standard_error": 0.08}, "added_thickness_angstrom": {"mean": 1.993, "standard_error": 0.023}, "slab_gap_r2SCAN_plus_HSE06_opening_eV": {"mean": 4.971, "standard_error": 0.05}, "energy_per_cation_from_crystalline_oxide_eV": {"mean": -0.23, "standard_error": 0.03}, "single_cells_shifts_V": [-0.46, 0.24, -0.84, -1.1, -0.74, 0.68, -3.16, -0.45, 0.9, -0.44, -1.33, -0.51, -0.22, -1.8, 0.38, 1.25, -0.35, -0.9, 0.19, 2.03, -1.91, -1.4, -0.32, -0.92, 0.51, -0.55, 0.28, -0.94, -0.74, 0.72, -0.43, 0.05, -1.51, -0.47, 0.29, -0.61, -0.16, -0.85, 0.1, -0.68, 1.13, -0.37, -2.99, -0.89, 0.1, 0.46, 0.42, -0.17, -1.2, 0.17, -0.66, -1.05, -0.85, 0.9, 0.69, -0.44, -1.17, -0.29, -0.82, -0.56, -1.65, -0.42, -0.04, -1.96, -0.52, 0.13, 0.9, -0.25, -1.12, -0.51, -0.42, 2.62, 0.77, -0.73, -1.27, -1.17, -0.93, -0.46, -0.32, -0.75, -2.6, 0.08, -1.24, 1.26, -0.8, -0.17, 0.79, 0.49, -0.58, 0.2, -1.26, -1.7, -0.89, -0.16, 0.65, 0.38, -1.91, 0.23, -1.14, -1.47, -2.0, 0.31, -0.47, 0.68, -0.25, -0.32, -0.21, 0.17, -0.95, -1.04, 0.23, -0.92, -0.74, -1.05, 1.08, -1.71, -1.1, -0.0, 0.37, 0.1, -0.31, -0.44, 0.42, -0.39, -0.4, -1.73, 0.79, -0.57], "report": "Means over 128 cells, each ± its standard error. Learned potentials melted, quenched and relaxed them, and r²SCAN relaxed their middles further.\nThreshold shift from the blank: −0.41 ± 0.08 V. Single cells scatter by 0.91 V, with quartiles of −0.92, −0.44 and +0.19 V.\nThat is a dipole of −0.15 ± 0.03 D for each added cation, counted positive where the hafnia's side is positive.\nFrom the stack with no layer, the shift would be −0.14 ± 0.08 V. The check against measurements didn't settle which zero is better.\nFormal ionic charges on the same atoms, with no electronic screening, would give −0.50 ± 0.29 V from the blank.\nIn 4 of the cells, HSE06 at fixed atoms moves the shift by −0.01 ± 0.01 V. That isn't included.\nMeasured with Al alone, in other stacks: +40 mV for each 10¹⁴/cm² (Suarez-Segovia et al., IEEE Electron Device Letters), and +0.12 V for 0.56 nm of its oxide (Zheng et al., IEEE Transactions on Electron Devices, 2022).\nNo measured shift was compared for Ca.\nAl: effective coordination number 4.1, with Al–O bonds of 1.79 Å. Of its oxygens, 40% also bind Si and 58% Hf. Its depths have a standard deviation of 1.8 Å.\nCa: effective coordination number 4.7, with Ca–O bonds of 2.34 Å. Of its oxygens, 54% also bind Si and 53% Hf. Its depths have a standard deviation of 2.1 Å.\nAgainst the stack with no layer, Si–O–Si bridges change by −2.1 ± 0.2 a cell, and oxygens on just one Si by +4.5 ± 0.4. Against the blank, whose HfO₂ itself opens about two bridges, they change by −0.1 ± 0.2 and +0.4 ± 0.3.\nThickness added to the stack with no layer: +1.99 ± 0.02 Å. The melt was held 1.99 Å taller, by an assumed 27.4 Å³ for each added cation with its oxygen, so this thickness mostly repeats an input.\nGap of the whole slab: 4.97 ± 0.05 eV, against 5.09 in the blank. It is r²SCAN's mean of 3.93 eV, plus the 1.04 eV that HSE06 adds in 4 of the cells.\nIn r²SCAN the highest filled state lies 94% on O, with 24% in the two unmelted outer layers. In r²SCAN the lowest empty state lies 47% on O, 45% on Hf, with 67% in the two unmelted outer layers. A state's shares are as our DFT code divides it among the atoms, and another division would give other shares.\nEnergy to take in a cation from Al₂O₃ (space group 167, relaxed in r²SCAN in VASP) and CaO (space group 225, relaxed in r²SCAN in VASP): −0.23 ± 0.03 eV. It includes what the fast quench leaves in the glass.\nr²SCAN's root mean square force on the melted atoms was 0.18 eV/Å before it relaxed them. The largest force left in a cell has a median of 0.10 eV/Å, and is at most 5.37.", "run_times": ["melt and quench of 2 cells with the learned potential PET-MAD, 64 runs (162 atoms): 1,917 to 4,628 s each on 4 vCPUs (AMD EPYC, Intel Xeon).", "r²SCAN relaxation in our DFT code, 128 runs (162 atoms): 103 to 1,247 s each on 16 vCPUs (AMD EPYC, Intel Xeon).", "HSE06 single point in our DFT code, 4 runs (162 atoms): 404 to 486 s each on 16 vCPUs (AMD EPYC)."]}